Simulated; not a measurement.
{"formula": "CaMgCu2", "space_group": "Pnma", "property": "orbital make-up of the electronic states", "method": {"name": "r²SCAN, with Löwdin's projections of the states", "program": "our DFT code", "known_error": "In our tests on 61 crystals, our DFT code and VASP agreed within 0.05 eV on a centre and 1 point on a share nine times in ten, but another choice of orbitals often changes a share by 10 to 60% of itself, and typically moves a centre by 0.1 eV, or by 0.3 for an early metal's d and 0.7 for a metal's p."}, "notes": ["Our DFT code projects the states on free atoms' orbitals, made orthogonal by Löwdin's method, and our own script averages over energy, so counts and shares are approximate.", "A shell's centre is the mean energy of the middle 80% of its filled states, over all its element's atoms, and its marks are the means around their 10% and 90% points. Its count includes its share of the bonds, so a formally empty shell has one too.", "Energies are from the Fermi level, and states are counted down to −12 eV. A shell may have gaps between its marks, so its centre is a mean and needn't be a level. Weight in a distant band can pull a mark far out, and the centre too.", "Densities of states are of both spins, and are converged to about 5%, except beside narrow peaks and in dips. Those at the Fermi level are averaged over about 0.1 eV, so beside a steep edge they take in its tail.", "The empty d shell of Ca is projected on for the shares, and not for the counts.", "The d shell of Ca is wide enough to take in part of the neighbours' states, so its weight at the Fermi level can be too high."], "caution": "Some of these results are doubtful; see the notes after them.", "structure": {"cell": {"a": 7.161, "b": 4.3, "c": 9.996}, "sites": [["Ca", "4c", 0.1984, 0.25, 0.1765], ["Mg", "4c", 0.4546, 0.25, 0.8969], ["Cu", "4c", 0.0817, 0.25, 0.8804], ["Cu", "4c", 0.2934, 0.25, 0.4648]], "relaxed_in": "r²SCAN", "starting_structure": "a calculated one from the Alexandria database"}, "values": {"filled_shells": {"Cu 3d": {"electrons_per_atom": 9.9, "centre_eV": -3.03, "lower_mark_eV": -3.7, "upper_mark_eV": -2.2}}, "states_at_the_fermi_level_per_eV_per_atom": 0.39, "mean_states_per_eV_per_atom_in_ranges_from_the_fermi_level": {"−1.5 to 0 eV": 0.37, "−0.3 to 0 eV": 0.36, "0 to 0.3 eV": 0.49, "0 to 1.5 eV": 0.53}, "shares_at_the_fermi_level_percent": {"Ca 3d": 27, "Cu 3d": 8, "the rest": 65}, "states_at_the_fermi_level_per_eV_per_atom_of_its_element": {"Ca 3d": 0.43, "Cu 3d": 0.062}}, "ground_state": {"method": "r²SCAN", "program": "our DFT code", "energy_above_hull_meV_per_atom": 52, "magnetic_order": "none"}, "notes_on_the_results": {"notes": ["Within 1.5 eV of the Fermi level the density of states, per eV and atom and averaged over about 0.1 eV, is highest (0.60) at +1.00 eV. Within 1.5 eV of the Fermi level it is lowest (0.32) at −0.40 eV.", "The rest of the states lies in shells that aren't named, such as most elements' outer s, or in no orbital, as between the atoms. At the Fermi level it is so large that the named shells are a poor description. Most metals' empty p shells aren't projected on, so their neighbours' counts and shares take in part of that weight."]}, "run_times": {"this_property": ["Our DFT code, r²SCAN single point with density of states, 2 runs (16 atoms, 160 k-points, 945-point k-mesh for the density of states): 35 to 71 s each on 16 vCPUs.", "Of these, the runs added for the analysis of the shells (methods run: r²SCAN) used 9.3 vCPU-minutes.", "Of these, the runs added for the analysis of the Fermi level (methods run: r²SCAN) used 19 vCPU-minutes.", "A calculation may also rest on runs that weren't added for it."]}}